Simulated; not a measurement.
{"formula": "WMoO6", "space_group": "Amm2", "property": "effective masses", "method": {"name": "r²SCAN without spin–orbit coupling or phonons, as the bare bands' conductivity masses, averaged over each edge's carriers at 300 K", "program": "The DFT code and BoltzTraP2 26.3.1", "known_error": "In our tests against HSE06 with spin–orbit coupling, r²SCAN's mean masses were 8% off for the electrons of 12 semiconductors and 13% off for the holes of nine, which were mostly too light."}, "notes": ["A carrier's mass is the harmonic mean over directions.", "The distance to the next band is the least at one k-point, among the states within 0.1 eV of the edge.", "Spin–orbit coupling on its heavy atoms can change the masses markedly.", "Coordinates of k are in the reciprocal axes of the conventional cell.", "The remaining notes are on the crystal's structure and ground state.", "The gap in r²SCAN is typically 20 to 30% too narrow, by our tests."], "values": {"electron_mass_mₑ": 0.54, "electron_masses_by_direction_mₑ": {"along a": 0.28, "along c": 1.0, "along b": 1.0}, "electron_density_of_states_mass_mₑ": 1.2, "effective_density_of_conduction_states_at_300_K_per_cm3": 3.3e+19, "conduction_bottom_at": "Γ", "distance_to_the_next_conduction_band_eV": 0.1, "hole_mass_mₑ": 1.7, "hole_masses_by_direction_mₑ": {"along c": 1.7, "along a": 1.7, "along b": 1.8}, "hole_density_of_states_mass_mₑ": 6.0, "effective_density_of_valence_states_at_300_K_per_cm3": 3.6e+20, "valence_top_at": "zone-boundary point k = (0, 0, 1)", "distance_to_the_next_valence_band_eV": 0.01}, "structure": {"cell": {"a": 7.364, "b": 5.512, "c": 5.559}, "sites": [["W", "2a", 0, 0, 0], ["Mo", "2b", 0.5, 0, 0.1482], ["O", "4c", 0.2509, 0, 0.0694], ["O", "4d", 0, 0.2455, 0.7965], ["O", "4e", 0.5, 0.2444, 0.3425]], "relaxed_in": "r²SCAN", "starting_structure": "a calculated one from the Materials Project"}, "ground_state": {"method": "r²SCAN", "program": "dft", "energy_above_hull_meV_per_atom": 7, "magnetic_order": "none"}, "run_times": {"this_property": ["r²SCAN single point with band energies, 2 runs (8 atoms, 72 k-points): 9 s (bands at 100 k-points) and 19 s (bands at 256 k-points) on 4 vCPUs (AMD EPYC).", "r²SCAN single point with band energies, 3 runs (8 atoms, 72 k-points): from 10 s (bands at 288 k-points) to 16 s (bands at 320 k-points) on 16 vCPUs, summing to 39 s.", "BoltzTraP2, band interpolation and Boltzmann transport (8 atoms, 6 bands, 604 irreducible k-points): 7 s on 4 vCPUs (AMD EPYC).", "Together these used 13 vCPU-minutes."]}}